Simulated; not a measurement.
{"material": "amorphous SiO₂/largely crystalline HfO₂ with an oxide layer of Be, at 3.6×10¹⁴ cations/cm²", "family": "thinner and thicker dipole layers between amorphous silica and largely crystalline hafnia", "design": {"dopant": "Be", "codopant": null, "share": 50, "cations": 4}, "added_cations_1e14_per_cm2": {"Be": 3.63}, "method": "Learned potentials made this structure. NEP89 quenched the two films, and PET-MAD relaxed them, and then, with every mass set to 25 u, melted the middle of the stack at 5000 K, held it at 3200 K for 4.5 ps, cooled it to 1400 K in 9 ps and then to 100 K, and relaxed it. r²SCAN at 500 eV (PAW, Γ point, dipole correction) then relaxed it for up to 12 steps, towards 0.12 eV/Å. Atoms tagged 0 stayed where the potentials put them, and those tagged 2 moved as one body. The undoped stacks' and crystalline oxides' values were calculated beforehand in the DFT code, with the same PAW files. A threshold shift is the vacuum step of a blank, which is the same stack with a layer of HfO₂, less this stack's. The blank's layer has as many cations as this one. What HSE06 adds to the blank is taken from a blank with eight. No cell was tested for whether bonds still join the silica to the hafnia.", "check_against_measurements": "At this dose the method failed its check. With La, Al and Y, mean shifts from the blank were 0.165 V off, where predicting no shift gives 0.166, though the three came out in the measured order. From the stack with no layer, which wasn't the check's zero, they were 0.05 V off. The measured values were interpolated or scaled from other doses, and the other elements and quantities are unchecked at this one. No measured shift was compared for Be.", "limits": "There is no silicon channel, gate metal or fixed charge, and the layer was put at the interface by hand. The potentials have no explicit long-range electrostatics. PET-MAD's energies favour large dipoles more than r²SCAN's do, so it probably exaggerates differences between layers. The slab's free faces can set its gap. The melt's height is fixed by an assumed volume for each oxide, which the added thickness mostly repeats.", "note": "This is one small glass. Its step scatters from glass to glass by 0.6 to 1.2 V, depending on the layer, so only the mean of many is a prediction. A state's shares are as the DFT code divides it among the atoms, and another division would give other shares.", "zero_of_the_shifts": "The blank only adds HfO₂ to HfO₂, which should shift nothing, yet its vacuum step lies 0.21 ± 0.05 V from that of the stack with no layer, for an unknown cause. So the zero of these shifts is unsure by about that much, and those from the blank were mostly more negative than the measured ones.", "threshold_shift_of_all_cells_V": {"mean": 0.007, "standard_error": 0.064, "cells": 128, "mean_from_the_stack_with_no_layer": 0.22}, "r2SCAN": {"vacuum_step_hafnia_less_silica_eV": -1.825, "slab_gap_eV": 4.242, "highest_filled_state_shares": {"Si": 0.02, "O": 0.94, "Hf": 0.0, "Be": 0.04}, "lowest_empty_state_shares": {"Si": 0.0, "O": 0.39, "Hf": 0.61, "Be": 0.0}, "threshold_shift_V": 0.468, "largest_force_left_eV_per_angstrom": 0.097, "dopants": {"Be": {"effective_coordination_number": 2.86, "oxygen_bond_angstrom": 1.555, "share_of_its_oxygens_on_Si": 0.7, "share_of_its_oxygens_on_Hf": 0.5}}, "Si_O_Si_bridges": 43, "oxygens_on_one_Si": 10, "O_O_bonds": 0}, "structure_from_the_learned_potentials": {"cell_angstrom": [10.5, 10.5, 27.0], "elements": "Si Si O O O O Si Si O Si Si Si O O Si O O O O O Si Si Si O Si Si O O Si Si O Si O O O O O Si Si O O O O O O O O O O O Si O Si O O O Si O O O Si O O O O O O O O Si Si O O O O O O O O Hf Hf O Hf Hf O O Hf O O Hf Hf O O O Hf O O O O O O O Hf O O Hf Hf Hf Hf O O Hf Hf O O O Hf Hf O O O O O O Hf O O Hf Hf O O O O Hf O O Hf O O O Hf O Hf O Be Be O O Be O Be O", "tags": "01010001011101111101010101100000111011110001101110110101101000011001101012222211222222211221121212121111111222211221222111212212121221111122111111111111", "positions_angstrom": [[0.085, 1.847, 6.238], [1.175, 8.341, 9.337], [5.733, 1.923, 8.901], [2.635, 3.574, 11.984], [9.48, 2.924, 5.607], [9.494, 8.159, 6.178], [8.336, 3.964, 6.234], [1.589, 9.722, 12.058], [6.788, 7.422, 5.948], [2.658, 4.402, 10.586], [6.968, 1.527, 9.904], [2.824, 3.911, 13.559], [6.843, 3.628, 5.659], [1.467, 4.572, 14.057], [4.456, 6.978, 11.053], [3.562, 5.709, 10.689], [5.676, 6.364, 11.938], [1.456, 8.583, 13.177], [8.656, 5.58, 6.13], [5.793, 6.38, 14.656], [0.212, 9.227, 6.529], [10.132, 4.756, 10.677], [4.4, 2.756, 8.506], [5.094, 1.733, 12.53], [8.275, 7.118, 6.61], [8.776, 7.263, 9.748], [1.822, 9.236, 10.513], [4.267, 8.167, 5.167], [3.259, 9.254, 5.917], [3.869, 7.798, 8.285], [1.657, 8.867, 5.806], [5.261, 3.991, 5.92], [5.8, 9.209, 12.212], [8.909, 5.694, 10.149], [0.471, 6.164, 17.688], [4.216, 2.88, 5.295], [3.66, 7.95, 12.071], [4.301, 9.246, 12.787], [5.539, 5.515, 13.323], [1.187, 4.976, 10.202], [1.594, 2.156, 5.689], [10.28, 0.24, 6.042], [2.362, 7.375, 8.713], [4.772, 7.778, 9.662], [0.309, 0.174, 12.123], [8.092, 7.309, 8.23], [8.342, 1.504, 9.078], [3.147, 10.482, 12.448], [7.112, 2.516, 11.183], [3.715, 9.208, 7.488], [6.454, 2.571, 12.686], [7.96, 8.198, 10.831], [5.203, 6.975, 5.846], [6.313, 4.143, 13.079], [8.313, 3.641, 7.814], [8.111, 10.126, 12.821], [7.237, 9.489, 11.55], [0.012, 2.103, 7.84], [10.355, 7.624, 9.914], [4.516, 6.73, 7.286], [3.172, 1.799, 5.966], [5.078, 5.465, 5.22], [3.427, 1.845, 7.577], [10.045, 4.713, 12.253], [9.838, 3.306, 10.081], [3.462, 0.288, 5.41], [4.916, 3.97, 7.533], [9.976, 9.713, 14.478], [6.847, 10.497, 10.371], [9.313, 2.744, 8.708], [10.371, 4.485, 13.795], [0.502, 9.185, 8.148], [8.475, 7.7, 16.37], [4.298, 4.239, 20.02], [1.821, 2.484, 21.778], [4.63, 5.989, 21.832], [9.88, 2.482, 21.833], [1.822, 5.986, 21.779], [5.33, 0.866, 16.104], [9.37, 5.785, 16.506], [3.187, 9.486, 20.305], [7.07, 9.488, 21.777], [5.775, 7.735, 21.407], [0.524, 4.231, 21.408], [4.298, 0.737, 20.021], [1.77, 7.737, 19.819], [0.523, 7.733, 21.406], [3.387, 7.662, 16.243], [10.418, 1.032, 16.735], [0.526, 0.732, 21.408], [8.438, 9.485, 20.305], [9.759, 5.732, 14.599], [3.291, 2.484, 14.218], [9.55, 0.734, 20.02], [4.052, 2.458, 16.429], [7.02, 7.732, 19.82], [2.915, 4.314, 16.217], [1.821, 9.484, 21.778], [0.454, 9.382, 18.017], [7.072, 5.988, 21.779], [8.007, 4.252, 16.189], [2.992, 9.499, 18.135], [6.662, 4.152, 17.67], [4.441, 9.323, 14.358], [5.48, 2.423, 18.032], [1.781, 7.751, 17.608], [1.65, 4.43, 17.742], [3.187, 5.988, 20.305], [5.773, 0.735, 21.407], [4.629, 9.485, 21.832], [7.068, 2.484, 21.777], [4.14, 9.628, 16.255], [9.588, 9.509, 16.476], [9.881, 5.983, 21.83], [1.77, 4.236, 19.822], [3.953, 5.097, 13.762], [8.437, 2.482, 20.306], [8.438, 5.983, 20.305], [4.627, 2.489, 21.833], [8.168, 9.588, 18.152], [2.631, 2.49, 18.083], [8.026, 0.498, 15.829], [9.548, 4.231, 20.021], [8.056, 2.371, 17.979], [3.188, 2.488, 20.305], [7.02, 0.735, 19.821], [10.439, 3.828, 16.9], [5.772, 4.237, 21.408], [9.136, 2.493, 16.025], [7.018, 4.237, 19.822], [8.126, 5.898, 18.228], [1.77, 0.738, 19.82], [9.549, 7.734, 20.018], [7.017, 7.708, 17.757], [5.356, 3.989, 16.097], [5.713, 6.143, 17.477], [6.743, 0.733, 17.607], [2.789, 0.667, 16.187], [4.299, 7.737, 20.018], [9.88, 9.483, 21.832], [1.566, 0.59, 17.765], [0.706, 8.164, 15.893], [4.349, 5.845, 16.003], [5.746, 9.256, 17.443], [7.674, 0.535, 14.209], [3.744, 1.462, 13.052], [3.415, 3.364, 9.616], [7.336, 1.941, 13.884], [0.648, 8.659, 14.43], [2.951, 6.007, 18.198], [9.704, 10.218, 13.05], [9.88, 3.032, 14.298]]}, "structure_after_r2SCAN": {"cell_angstrom": [10.5, 10.5, 27.0], "elements": "Si Si O O O O Si Si O Si Si Si O O Si O O O O O Si Si Si O Si Si O O Si Si O Si O O O O O Si Si O O O O O O O O O O O Si O Si O O O Si O O O Si O O O O O O O O Si Si O O O O O O O O Hf Hf O Hf Hf O O Hf O O Hf Hf O O O Hf O O O O O O O Hf O O Hf Hf Hf Hf O O Hf Hf O O O Hf Hf O O O O O O Hf O O Hf Hf O O O O Hf O O Hf O O O Hf O Hf O Be Be O O Be O Be O", "tags": "01010001011101111101010101100000111011110001101110110101101000011001101012222211222222211221121212121111111222211221222111212212121221111122111111111111", "positions_angstrom": [[0.085, 1.847, 6.238], [1.162, 8.327, 9.329], [5.733, 1.923, 8.901], [2.548, 3.494, 11.922], [9.48, 2.924, 5.607], [9.494, 8.159, 6.178], [8.336, 3.964, 6.234], [1.509, 9.688, 12.055], [6.788, 7.422, 5.948], [2.614, 4.353, 10.546], [6.953, 1.488, 9.896], [2.702, 3.778, 13.502], [6.843, 3.628, 5.659], [1.369, 4.484, 13.999], [4.431, 6.889, 11.037], [3.569, 5.618, 10.631], [5.606, 6.267, 11.988], [1.372, 8.538, 13.162], [8.656, 5.58, 6.13], [5.626, 6.226, 14.724], [0.212, 9.227, 6.529], [10.108, 4.74, 10.653], [4.4, 2.756, 8.506], [5.106, 1.582, 12.66], [8.275, 7.118, 6.61], [8.766, 7.235, 9.73], [1.777, 9.233, 10.511], [4.267, 8.167, 5.167], [3.259, 9.254, 5.917], [3.869, 7.798, 8.285], [1.657, 8.867, 5.806], [5.261, 3.991, 5.92], [5.697, 9.126, 12.11], [8.889, 5.664, 10.106], [0.21, 5.94, 17.583], [4.216, 2.88, 5.295], [3.565, 7.827, 12.029], [4.216, 9.118, 12.735], [5.442, 5.395, 13.358], [1.159, 4.974, 10.179], [1.594, 2.156, 5.689], [10.28, 0.24, 6.042], [2.362, 7.375, 8.713], [4.767, 7.728, 9.671], [0.231, 0.143, 12.125], [8.092, 7.309, 8.23], [8.338, 1.504, 9.094], [3.096, 10.394, 12.444], [7.071, 2.405, 11.238], [3.715, 9.208, 7.488], [6.439, 2.469, 12.746], [7.915, 8.141, 10.804], [5.203, 6.975, 5.846], [6.259, 4.037, 13.124], [8.313, 3.641, 7.814], [7.98, 10.086, 12.729], [7.137, 9.421, 11.461], [0.012, 2.103, 7.84], [10.342, 7.6, 9.905], [4.516, 6.73, 7.286], [3.172, 1.799, 5.966], [5.078, 5.465, 5.22], [3.427, 1.845, 7.577], [9.976, 4.695, 12.221], [9.837, 3.276, 10.09], [3.462, 0.288, 5.41], [4.916, 3.97, 7.533], [9.77, 9.563, 14.382], [6.789, 10.436, 10.279], [9.313, 2.744, 8.708], [10.277, 4.367, 13.747], [0.502, 9.185, 8.148], [8.22, 7.461, 16.289], [3.984, 3.993, 19.916], [1.508, 2.238, 21.674], [4.317, 5.743, 21.728], [9.566, 2.236, 21.728], [1.508, 5.74, 21.674], [5.066, 0.643, 16.029], [9.101, 5.534, 16.436], [2.874, 9.24, 20.201], [6.756, 9.242, 21.672], [5.462, 7.489, 21.302], [0.21, 3.985, 21.303], [3.984, 0.491, 19.917], [1.456, 7.491, 19.715], [0.209, 7.486, 21.302], [3.132, 7.442, 16.147], [10.125, 0.813, 16.626], [0.212, 0.486, 21.303], [8.125, 9.239, 20.2], [9.614, 5.57, 14.57], [3.127, 2.333, 14.14], [9.236, 0.487, 19.916], [3.796, 2.233, 16.379], [6.707, 7.486, 19.715], [2.669, 4.073, 16.154], [1.508, 9.238, 21.674], [0.159, 9.152, 17.927], [6.758, 5.742, 21.675], [7.748, 4.013, 16.059], [2.7, 9.272, 18.032], [6.411, 3.897, 17.565], [4.375, 9.104, 14.302], [5.198, 2.188, 17.962], [1.51, 7.529, 17.5], [1.362, 4.19, 17.639], [2.873, 5.742, 20.201], [5.459, 0.489, 21.303], [4.316, 9.239, 21.727], [6.754, 2.238, 21.672], [3.877, 9.401, 16.159], [9.321, 9.27, 16.372], [9.567, 5.737, 21.725], [1.456, 3.989, 19.718], [3.852, 4.934, 13.734], [8.123, 2.236, 20.202], [8.124, 5.737, 20.2], [4.314, 2.243, 21.729], [7.88, 9.343, 18.058], [2.337, 2.244, 17.996], [7.743, 0.198, 15.732], [9.234, 3.985, 19.917], [7.771, 2.128, 17.838], [2.874, 2.242, 20.2], [6.706, 0.488, 19.716], [10.152, 3.599, 16.81], [5.459, 3.99, 21.304], [8.863, 2.27, 15.816], [6.704, 3.991, 19.718], [7.843, 5.647, 18.13], [1.457, 0.492, 19.716], [9.235, 7.488, 19.913], [6.735, 7.466, 17.648], [5.104, 3.757, 16.021], [5.433, 5.886, 17.459], [6.479, 0.484, 17.509], [2.518, 0.438, 16.079], [3.985, 7.491, 19.914], [9.566, 9.237, 21.727], [1.272, 0.364, 17.646], [0.48, 7.987, 15.787], [4.089, 5.625, 15.981], [5.462, 9.005, 17.35], [7.505, 0.339, 14.14], [3.709, 1.324, 13.059], [3.386, 3.309, 9.605], [7.361, 1.84, 13.95], [0.465, 8.546, 14.351], [2.676, 5.775, 18.09], [9.58, 10.162, 12.982], [9.804, 2.897, 14.207]]}, "run_times": ["melt and quench of 2 cells with the learned potential PET-MAD, 64 runs (152 atoms): 2,042 to 4,110 s each on 4 vCPUs (AMD EPYC, Intel Xeon).", "r²SCAN relaxation, 128 runs (152 atoms): 95 to 919 s each on 16 vCPUs (AMD EPYC, Intel Xeon).", "HSE06 single point, 4 runs (152 atoms): 384 to 696 s each on 16 vCPUs (AMD EPYC, Intel Xeon)."]}